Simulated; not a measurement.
{"formula": "La4Ni2Au", "space_group": "Cc", "property": "Mössbauer parameters", "of": {"nucleus": "197Au"}, "method": {"name": "r²SCAN", "program": "dft", "known_error": "Those of linear gold(I) were 11 to 38% too small, and those of square-planar gold(III) up to 1.9 mm/s off, most of all where the measured one is near zero."}, "notes": ["Spin–orbit coupling is left out, which can move the gradients at and beside Au. In our tests it moved some heavy elements' by next to nothing, and Bi's in Bi₂Se₃ by over half.", "The line was fitted to shifts from −1.47 to +2.45 mm/s, so one outside that range may be further off."], "values": {"sites": {"Au": {"isomer_shift_mm_per_s": null, "quadrupole_splitting_mm_per_s": 2.74, "Vzz_1e21_V_per_m2": 24.4, "asymmetry": 0.6, "Vzz_axis": "at 88° to its shortest bond (to Ni)"}}}, "structure": {"cell": {"a": 8.672, "b": 14.734, "c": 7.208, "beta": 127.05}, "sites": [["La", "4a", 0, 0.0295, 0], ["La", "4a", 0.0209, 0.4641, 0.8259], ["La", "4a", 0.0651, 0.2745, 0.1676], ["La", "4a", 0.2062, 0.1836, 0.7869], ["Ni", "4a", 0.2653, 0.0895, 0.4403], ["Ni", "4a", 0.3424, 0.3485, 0.1089], ["Au", "4a", 0.2693, 0.3694, 0.6752]], "relaxed_in": "r²SCAN", "starting_structure": "a calculated one from the Alexandria database"}, "ground_state": {"method": "r²SCAN", "program": "dft", "energy_above_hull_meV_per_atom": 37, "magnetic_order": "none"}, "notes_on_the_results": {"notes": ["The parameters are for atoms at rest. Velocities are for the γ ray of 77.3 keV. The splitting has the sign of eQVzz, for the ground level's tabulated quadrupole moment Q of +547 mb (Stone, IAEA, INDC(NDS)-0833, 2021).", "At Au the isomer shift comes out as +6.73 mm/s.", "By Löwdin's projections in the DFT code, Au's d orbitals hold 9.56 electrons, and dxy + dx²−y² − (dxz + dyz)/2 − dz² is +0.03, with z along the axis of Vzz. These counts move charge from anions to cations, so they compare only between sites with like neighbours, and to about 0.03 electron. A positive imbalance makes Vzz more positive, but uneven p orbitals, which aren't counted, often outweigh it.", "The isomer shift is against a source in Pt, from the density at the nucleus by a straight line that is fitted to the measured shifts of 12 sites. It misses those by nearly a fifth of their range, so the shift isn't given as a value."]}, "run_times": {"this_property": ["r²SCAN single point with electric field gradients (14 atoms, 576 k-points): 4.1 min on 16 vCPUs (Intel Xeon).", "r²SCAN single point with electric field gradients on a coarser k-mesh as a check (14 atoms, 288 k-points): 6.3 min on 4 vCPUs (Intel Xeon).", "r²SCAN single point (14 atoms, 288 k-points): 2.0 min on 16 vCPUs (Intel Xeon).", "Together these used 2.1 vCPU-hours."]}}